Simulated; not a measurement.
{"material": "amorphous SiO₂/largely crystalline HfO₂ with an oxide layer of 50% Be and 50% Ti", "family": "dipole layers between amorphous silica and largely crystalline hafnia", "design": {"dopant": "Ti", "codopant": "Be", "share": 50}, "added_cations_1e14_per_cm2": {"Be": 3.63, "Ti": 3.63}, "method": "Learned potentials made this structure. NEP89 quenched the two films, and PET-MAD relaxed them, and then, with every mass set to 25 u, melted the middle of the stack at 5000 K, held it at 3200 K for 4.5 ps, cooled it to 1400 K in 9 ps and then to 100 K, and relaxed it. r²SCAN at 500 eV (PAW, Γ point, dipole correction) then relaxed it for up to 12 steps, towards 0.12 eV/Å. Atoms tagged 0 stayed where the potentials put them, and those tagged 2 moved as one body. The undoped stacks' and crystalline oxides' values were calculated beforehand in the DFT code, with the same PAW files. A threshold shift is the vacuum step of a blank, which is the same stack with a layer of HfO₂, less this stack's.", "check_against_measurements": "This method missed its check: for six elements, differences between mean shifts were 0.32 V off, where 0.25 was allowed and predicting no change gives 0.44. That supports a large change's direction, and not its size. The other quantities are unchecked. No measured shift was compared for Be. Measured with Ti alone, in other stacks: about +0.25 V for 1 nm of its oxide (Maeng et al., Applied Physics Letters 96, 082905, 2010).", "limits": "There is no silicon channel, gate metal or fixed charge, and the layer was put at the interface by hand. The potentials have no explicit long-range electrostatics. PET-MAD's energies favour large dipoles more than r²SCAN's do, so it probably exaggerates differences between layers. The slab's free faces can set its gap. The melt's height is fixed by an assumed volume for each oxide, which the added thickness mostly repeats.", "note": "This is one small glass. Its step scatters from glass to glass by 0.6 to 1.2 V, depending on the layer, so only the mean of many is a prediction. A state's shares are as the DFT code divides it among the atoms, and another division would give other shares.", "zero_of_the_shifts": "The blank only adds HfO₂ to HfO₂, which should shift nothing, yet its vacuum step lies 0.26 ± 0.05 V from that of the stack with no layer, for an unknown cause. So the zero of these shifts is unsure by about that much, and those from the blank were mostly more negative than the measured ones.", "threshold_shift_of_all_cells_V": {"mean": 0.081, "standard_error": 0.068, "cells": 128, "mean_from_the_stack_with_no_layer": 0.345}, "r2SCAN": {"vacuum_step_hafnia_less_silica_eV": -0.981, "slab_gap_eV": 3.314, "highest_filled_state_shares": {"O": 0.94, "Si": 0.0, "Hf": 0.03, "Ti": 0.01, "Be": 0.01}, "lowest_empty_state_shares": {"O": 0.21, "Si": 0.02, "Hf": 0.02, "Ti": 0.75, "Be": 0.0}, "threshold_shift_V": -0.874, "largest_force_left_eV_per_angstrom": 0.033, "dopants": {"Be": {"effective_coordination_number": 3.33, "oxygen_bond_angstrom": 1.592, "share_of_its_oxygens_on_Si": 0.36, "share_of_its_oxygens_on_Hf": 0.71}, "Ti": {"effective_coordination_number": 4.44, "oxygen_bond_angstrom": 1.862, "share_of_its_oxygens_on_Si": 0.37, "share_of_its_oxygens_on_Hf": 0.68}}, "Si_O_Si_bridges": 41, "oxygens_on_one_Si": 14, "O_O_bonds": 0}, "structure_from_the_learned_potentials": {"cell_angstrom": [10.5, 10.5, 28.0], "elements": "O O O O O O O O O O Si O O Si O Si O Si Si Si O O Si O Si Si O O O O O O O O O Si Si Si Si O O O O Si Si Si Si O O O O O O Si O Si Si Si O Si Si O O O Si O O O O O O O Hf O O Hf O O O Hf Hf O Hf O Hf Hf Hf Hf O Hf O O Hf O O O Hf Hf Hf O O O O O O O O O O O O Hf Hf O Hf Hf O O O Hf O O Hf O O O O O Hf O O O O O O Hf O O Hf O O O O Hf O O O O Ti Be Be Be O O O O O O Be Ti O O Ti Ti", "tags": "00000010100110011001011100111000000101111111001101010010101110101011111111121122221111221121212211222221111222121122121111112121212212212211222211111111111111111111", "positions_angstrom": [[5.554, 1.892, 6.102], [6.562, 4.452, 5.593], [10.26, 9.547, 7.539], [0.335, 1.472, 8.658], [4.855, 10.169, 7.466], [3.696, 0.195, 5.125], [8.965, 2.382, 11.45], [0.95, 10.071, 5.212], [8.459, 10.376, 17.628], [6.982, 8.707, 7.567], [5.445, 3.518, 6.396], [2.75, 8.555, 9.766], [1.666, 8.739, 12.367], [2.313, 3.588, 6.029], [0.058, 5.784, 7.804], [3.518, 7.183, 9.464], [1.0, 4.348, 9.84], [0.138, 5.9, 6.19], [1.889, 1.726, 8.261], [2.098, 5.945, 14.049], [4.656, 7.613, 8.371], [2.447, 6.202, 8.756], [10.069, 2.038, 12.555], [7.812, 3.566, 9.49], [2.177, 0.62, 5.586], [10.296, 10.442, 8.868], [0.237, 1.643, 16.77], [0.994, 1.908, 11.805], [9.628, 0.578, 13.162], [8.821, 9.131, 5.508], [3.919, 3.954, 5.938], [5.776, 3.847, 7.986], [0.394, 7.495, 5.84], [2.238, 0.575, 7.194], [6.264, 9.827, 5.326], [1.929, 9.329, 10.88], [7.304, 8.705, 5.954], [2.484, 1.615, 11.332], [0.903, 5.784, 9.18], [7.113, 1.485, 13.524], [8.722, 0.073, 9.376], [6.424, 5.679, 10.022], [2.878, 0.088, 11.178], [3.59, 5.29, 11.764], [7.601, 5.665, 6.036], [6.919, 4.729, 8.79], [7.72, 9.609, 10.246], [4.561, 5.036, 13.017], [7.612, 5.646, 7.658], [2.126, 5.507, 12.494], [9.173, 5.46, 5.589], [7.689, 10.002, 11.815], [2.057, 3.175, 7.577], [10.387, 9.056, 5.996], [0.573, 9.807, 10.134], [5.102, 0.3, 5.982], [7.116, 5.628, 11.528], [5.566, 8.991, 8.332], [3.984, 6.645, 10.916], [8.051, 0.17, 13.238], [7.532, 2.921, 10.958], [7.103, 7.134, 5.499], [3.367, 6.917, 14.397], [1.957, 2.213, 5.163], [9.409, 7.24, 10.972], [1.336, 4.87, 5.679], [8.385, 8.132, 10.106], [8.713, 5.832, 11.287], [3.499, 2.129, 12.482], [0.288, 6.934, 10.175], [2.608, 2.1, 9.714], [6.15, 9.526, 9.758], [1.687, 0.008, 16.201], [8.449, 1.845, 19.255], [6.609, 6.668, 12.643], [1.404, 7.214, 21.342], [3.549, 4.124, 10.693], [5.18, 10.277, 12.978], [8.403, 5.849, 22.818], [10.154, 4.55, 22.447], [4.906, 1.965, 21.345], [4.906, 5.846, 22.814], [5.684, 3.032, 15.973], [4.301, 4.326, 19.036], [6.196, 4.966, 19.022], [8.883, 9.03, 16.199], [6.652, 9.798, 22.444], [6.656, 4.553, 22.445], [10.49, 9.521, 15.079], [6.737, 1.059, 18.4], [6.652, 8.326, 21.052], [3.642, 8.357, 18.014], [1.403, 1.964, 21.346], [4.755, 1.866, 14.473], [1.402, 8.654, 22.867], [8.401, 0.596, 22.822], [0.519, 3.255, 15.521], [10.165, 0.933, 18.611], [10.151, 9.8, 22.445], [3.154, 3.075, 21.061], [10.154, 3.076, 21.059], [8.4, 8.655, 22.864], [4.907, 3.406, 22.872], [3.53, 9.876, 15.461], [6.484, 3.202, 17.833], [0.706, 9.812, 18.038], [5.064, 6.688, 19.276], [4.9, 0.596, 22.817], [10.154, 8.325, 21.055], [3.153, 8.327, 21.055], [1.33, 2.015, 19.266], [8.403, 7.214, 21.34], [3.157, 6.182, 18.702], [7.745, 5.807, 18.161], [4.902, 7.214, 21.34], [3.155, 4.55, 22.447], [1.5, 7.262, 19.141], [1.404, 5.845, 22.815], [9.778, 4.592, 16.28], [5.484, 10.18, 14.972], [8.098, 7.235, 15.69], [1.976, 1.674, 14.893], [5.494, 6.328, 14.248], [3.845, 3.32, 16.567], [8.404, 3.407, 22.872], [5.706, 9.873, 18.593], [10.151, 5.797, 20.86], [1.766, 8.318, 16.394], [8.404, 1.963, 21.347], [4.769, 1.676, 19.246], [1.403, 3.403, 22.875], [3.146, 0.548, 20.861], [6.202, 1.007, 16.408], [3.154, 5.799, 20.861], [10.149, 0.547, 20.862], [3.857, 10.116, 18.966], [4.903, 8.654, 22.868], [6.651, 0.548, 20.861], [3.08, 2.812, 18.456], [2.056, 4.485, 17.814], [1.4, 0.595, 22.819], [6.655, 5.798, 20.857], [6.656, 3.076, 21.058], [3.152, 9.801, 22.445], [5.404, 8.167, 15.335], [6.162, 4.816, 15.302], [6.31, 1.839, 10.986], [7.693, 9.756, 14.563], [0.372, 8.384, 13.569], [2.383, 3.78, 9.855], [2.955, 4.706, 16.463], [3.24, 1.952, 14.077], [0.715, 6.775, 14.274], [2.05, 4.652, 15.086], [3.711, 6.095, 16.733], [10.166, 3.064, 13.789], [9.901, 7.626, 17.395], [7.009, 4.073, 11.996], [0.852, 8.16, 17.922], [5.452, 1.469, 12.598], [9.6, 8.034, 12.393], [2.993, 0.796, 17.612], [3.53, 7.977, 16.178], [8.937, 6.118, 16.848]]}, "structure_after_r2SCAN": {"cell_angstrom": [10.5, 10.5, 28.0], "elements": "O O O O O O O O O O Si O O Si O Si O Si Si Si O O Si O Si Si O O O O O O O O O Si Si Si Si O O O O Si Si Si Si O O O O O O Si O Si Si Si O Si Si O O O Si O O O O O O O Hf O O Hf O O O Hf Hf O Hf O Hf Hf Hf Hf O Hf O O Hf O O O Hf Hf Hf O O O O O O O O O O O O Hf Hf O Hf Hf O O O Hf O O Hf O O O O O Hf O O O O O O Hf O O Hf O O O O Hf O O O O Ti Be Be Be O O O O O O Be Ti O O Ti Ti", "tags": "00000010100110011001011100111000000101111111001101010010101110101011111111121122221111221121212211222221111222121122121111112121212212212211222211111111111111111111", "positions_angstrom": [[5.554, 1.892, 6.102], [6.562, 4.452, 5.593], [10.26, 9.547, 7.539], [0.335, 1.472, 8.658], [4.855, 10.169, 7.466], [3.696, 0.195, 5.125], [9.17, 2.348, 11.335], [0.95, 10.071, 5.212], [8.799, 10.282, 17.528], [6.982, 8.707, 7.567], [5.445, 3.518, 6.396], [2.69, 8.54, 9.624], [1.788, 8.626, 12.268], [2.313, 3.588, 6.029], [0.058, 5.784, 7.804], [3.498, 7.174, 9.406], [1.086, 4.328, 9.819], [0.138, 5.9, 6.19], [1.889, 1.726, 8.261], [2.303, 5.83, 13.968], [4.656, 7.613, 8.371], [2.486, 6.158, 8.67], [10.241, 1.999, 12.474], [7.885, 3.572, 9.413], [2.177, 0.62, 5.586], [10.296, 10.442, 8.868], [0.563, 1.538, 16.661], [1.186, 1.909, 11.771], [9.83, 0.516, 13.04], [8.821, 9.131, 5.508], [3.919, 3.954, 5.938], [5.776, 3.847, 7.986], [0.394, 7.495, 5.84], [2.238, 0.575, 7.194], [6.264, 9.827, 5.326], [1.961, 9.299, 10.806], [7.304, 8.705, 5.954], [2.645, 1.561, 11.266], [0.957, 5.753, 9.142], [7.314, 1.376, 13.478], [8.721, 0.066, 9.336], [6.451, 5.631, 10.059], [2.962, 0.017, 11.116], [3.749, 5.25, 11.642], [7.601, 5.665, 6.036], [6.919, 4.729, 8.79], [7.769, 9.556, 10.198], [4.808, 5.0, 12.819], [7.612, 5.646, 7.658], [2.307, 5.34, 12.435], [9.173, 5.46, 5.589], [7.837, 9.922, 11.766], [2.057, 3.175, 7.577], [10.387, 9.056, 5.996], [0.578, 9.83, 10.151], [5.102, 0.3, 5.982], [7.265, 5.55, 11.499], [5.566, 8.991, 8.332], [3.976, 6.676, 10.86], [8.269, 0.08, 13.163], [7.724, 2.877, 10.87], [7.103, 7.134, 5.499], [3.568, 6.818, 14.269], [1.957, 2.213, 5.163], [9.495, 7.203, 10.902], [1.336, 4.87, 5.679], [8.469, 8.095, 10.038], [8.838, 5.766, 11.144], [3.726, 2.066, 12.356], [0.394, 6.931, 10.135], [2.698, 2.059, 9.66], [6.183, 9.489, 9.761], [1.992, -0.092, 16.085], [8.812, 1.757, 19.119], [6.859, 6.617, 12.625], [1.791, 7.096, 21.194], [3.703, 4.117, 10.532], [5.389, 10.178, 12.851], [8.791, 5.731, 22.67], [10.542, 4.431, 22.299], [5.294, 1.847, 21.197], [5.294, 5.728, 22.666], [6.02, 2.897, 15.811], [4.692, 4.206, 18.894], [6.581, 4.848, 18.88], [9.168, 8.924, 16.107], [7.04, 9.68, 22.296], [7.044, 4.435, 22.297], [10.746, 9.429, 14.971], [7.104, 0.954, 18.251], [7.04, 8.207, 20.904], [3.989, 8.244, 17.852], [1.79, 1.845, 21.199], [4.991, 1.757, 14.352], [1.79, 8.536, 22.72], [8.789, 0.478, 22.674], [0.807, 3.133, 15.406], [10.529, 0.832, 18.506], [10.539, 9.682, 22.297], [3.542, 2.957, 20.913], [10.542, 2.957, 20.911], [8.788, 8.537, 22.716], [5.295, 3.288, 22.724], [3.803, 9.762, 15.316], [6.852, 3.083, 17.653], [1.065, 9.713, 17.945], [5.452, 6.571, 19.117], [5.288, 0.478, 22.669], [10.542, 8.207, 20.907], [3.541, 8.208, 20.907], [1.71, 1.904, 19.126], [8.791, 7.095, 21.192], [3.536, 6.055, 18.549], [8.138, 5.717, 18.063], [5.29, 7.096, 21.193], [3.542, 4.431, 22.299], [1.882, 7.15, 18.994], [1.792, 5.727, 22.668], [10.132, 4.496, 16.193], [5.749, 10.075, 14.84], [8.44, 7.124, 15.592], [2.242, 1.566, 14.749], [5.696, 6.206, 14.161], [4.19, 3.207, 16.425], [8.792, 3.288, 22.724], [6.071, 9.754, 18.448], [10.539, 5.679, 20.712], [2.056, 8.223, 16.274], [8.792, 1.845, 21.199], [5.14, 1.557, 19.097], [1.791, 3.285, 22.727], [3.534, 0.43, 20.713], [6.501, 0.871, 16.271], [3.541, 5.68, 20.713], [10.537, 0.429, 20.714], [4.226, 9.987, 18.823], [5.291, 8.536, 22.72], [7.038, 0.43, 20.713], [3.461, 2.689, 18.313], [2.434, 4.375, 17.708], [1.788, 0.477, 22.671], [7.043, 5.68, 20.71], [7.044, 2.958, 20.91], [3.54, 9.683, 22.298], [5.667, 8.061, 15.192], [6.45, 4.684, 15.13], [6.538, 1.761, 10.9], [7.96, 9.645, 14.476], [0.531, 8.246, 13.49], [2.473, 3.77, 9.797], [3.295, 4.577, 16.341], [3.496, 1.868, 13.95], [0.91, 6.64, 14.196], [2.336, 4.537, 14.998], [4.069, 5.973, 16.562], [10.327, 2.989, 13.737], [10.236, 7.559, 17.294], [7.221, 3.99, 11.957], [1.208, 8.064, 17.797], [5.663, 1.368, 12.483], [9.71, 7.942, 12.347], [3.35, 0.67, 17.47], [3.819, 7.872, 16.031], [9.312, 6.033, 16.744]]}, "run_times": ["melt and quench of 2 cells with the learned potential PET-MAD, 64 runs (164 atoms): 2,217 to 6,527 s each on 4 vCPUs (AMD EPYC, Intel Xeon).", "r²SCAN relaxation, 128 runs (164 atoms): 104 to 839 s each on 16 vCPUs (AMD EPYC, Intel Xeon).", "HSE06 single point, 4 runs (164 atoms): 380 to 562 s each on 16 vCPUs (AMD EPYC)."]}